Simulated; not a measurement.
{"formula": "KTbS2", "space_group": "R-3m", "property": "refractive index and optical absorption", "method": {"name": "r²SCAN+rVV10 by independent particles, moved to HSE06's gap, without excitons, local fields, phonons or spin–orbit coupling", "program": "our DFT code"}, "notes": ["The 4f electrons of Tb are held in the core, so every transition from or to them is missing, and the real crystal can absorb light below these onsets.", "The onsets share the error of HSE06's gap. In our tests on six semiconductors with 4f electrons in the core, HSE06's gap was narrower than the measured one, mostly an edge of absorption, by 0.35 eV on average and by up to 0.6.", "Coordinates of k are in the reciprocal axes of the conventional cell.", "The remaining notes are on the crystal's structure and ground state.", "Tb is calculated as trivalent, with its 4f electrons held in the core, so their moment and levels are left out. Its PAW file is pslibrary's, regenerated with an added f projector that was set by agreement with VASP.", "The gap in r²SCAN+rVV10 is usually too narrow, but the 4f levels that are left out, above all Pr's and Tb's, can really lie inside a wide gap, and make the real one narrower still."], "caution": "The crystal's structure or ground state is in some doubt; see the notes after the results.", "structure": {"cell": {"a": 4.037, "c": 21.801}, "sites": [["K", "3a", 0, 0, 0], ["Tb", "3b", 0, 0, 0.5], ["S", "6c", 0, 0, 0.2351]], "relaxed_in": "r²SCAN+rVV10", "starting_structure": "a measured one from the Crystallography Open Database"}, "values": {"refractive_index_at_long_wavelengths": 2.16, "electronic_permittivity": 4.65, "refractive_index_at_589_nm": 2.25, "refractive_index_at_589_nm_by_polarisation": {"across c": 2.3, "along c": 2.17}, "birefringence_at_long_wavelengths": 0.104, "birefringence_at_589_nm": 0.131, "abbe_number": 16, "onset_of_direct_absorption_at_1_per_μm_eV": 3.92, "onset_above_band_gap_eV": 0.72, "onset_of_direct_absorption_at_10_per_μm_eV": 4.0, "direct_absorption_at_589_nm_per_μm": 0, "efficiency_of_an_ideal_solar_cell_0.5_μm_thick_by_direct_absorption_percent": 0.1}, "ground_state": {"method": "r²SCAN+rVV10", "program": "our DFT code", "energy_above_hull_meV_per_atom": 0, "magnetic_order_without_4f_moments": "none"}, "notes_on_the_results": {"notes": ["Every transition is moved up by 0.66 eV, which makes the least direct gap 3.92 eV, as in HSE06. The band gap in HSE06 is 3.19 eV, and without phonons nothing is absorbed between the two.", "The transition across r²SCAN+rVV10's least direct gap, at the zone-boundary point k = (0, 0.5, 1), is allowed: its Kane energy 2|p|²/m is 2.21 eV, as a mean over polarisations (3.3 across c and 0.00 along c). Another strong transition lies only 0.06 eV higher, and isn't counted.", "The polarisations' onsets lie close together: their spread, from where one reaches 1 per μm to where all do, is 0.04 eV.", "Up to 11 eV, the mean ε₂, smoothed, has peaks of 7.2 at 4.7 eV, 7.7 at 7.4 eV and 7.6 at 8.3 eV.", "Sunlight (AM1.5G) offers 1.1 mA/cm² above the band gap of 3.19 eV, of which a film 500 nm thick on a mirror, with no reflection at its front, absorbs 0.0 by direct transitions. With only the radiative loss of a perfect absorber with that gap, a film's efficiency would be 0.1%. With so indirect a gap a real film also absorbs with a phonon's help, as silicon does, and could be far more efficient.", "The remaining notes are on the crystal's structure and ground state.", "Learned potentials relaxed some other structures of this formula and put them higher, and DFT didn't calculate them, so one may still be lower."], "on_the_method": {"known_error": "We have no test with 4f electrons held in the core, and in our tests on 54 other crystals with direct gaps over 1.2 eV, it missed the refractive index measured below the gap by 3% on average."}}, "run_times": {"this_property": ["Our DFT code, HSE06 single point with band energies (4 atoms, 108 k-points, bands at 2 k-points): 22 s on 16 vCPUs (AMD EPYC).", "Our DFT code, r²SCAN+rVV10 single point with independent-particle optics, 2 runs (4 atoms, 196 k-points): 6 s (1 k-point for the optics, 14 empty bands) and 27 s (25 empty bands) on 4 vCPUs (AMD EPYC).", "Together these used 8.1 vCPU-minutes."]}}